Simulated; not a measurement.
{"formula": "MnPd4In3", "space_group": "P4/mmm", "property": "orbital make-up of the electronic states", "method": {"name": "r²SCAN, with Löwdin's projections of the states", "program": "our DFT code", "known_error": "In our tests on 61 crystals, our DFT code and VASP agreed within 0.05 eV on a centre and 1 point on a share nine times in ten, but another choice of orbitals often changes a share by 10 to 60% of itself, and typically moves a centre by 0.1 eV, or by 0.3 for an early metal's d and 0.7 for a metal's p."}, "notes": ["Our DFT code projects the states on free atoms' orbitals, made orthogonal by Löwdin's method, and our own script averages over energy, so counts and shares are approximate.", "A shell's centre is the mean energy of the middle 80% of its filled states, over all its element's atoms, and its marks are the means around their 10% and 90% points. Its count includes its share of the bonds, so a formally empty shell has one too.", "Energies are from the Fermi level, and states are counted down to −12 eV, or −17 for In 5s and In 5p. A shell may have gaps between its marks, so its centre is a mean and needn't be a level. Weight in a distant band can pull a mark far out, and the centre too.", "Densities of states are of both spins, and are converged to about 5%, except beside narrow peaks and in dips. Those at the Fermi level are averaged over about 0.1 eV, so beside a steep edge they take in its tail.", "The rest of the states lies in shells that aren't named, such as most elements' outer s, or in no orbital, as between the atoms. Most metals' empty p shells aren't projected on, so their neighbours' counts and shares take in part of that weight.", "These states are calculated without spin–orbit coupling, which would split In 5p.", "The remaining notes are on the crystal's structure and ground state.", "r²SCAN can give a metal moments that are too large, or that the real one lacks, and can choose the wrong order."], "caution": "The crystal's structure or ground state is in some doubt; see the notes after the results.", "values": {"filled_shells": {"Mn 3d": {"electrons_per_atom": 5.4, "centre_eV": -3.51, "lower_mark_eV": -4.8, "upper_mark_eV": -1.9}, "Pd 4d": {"electrons_per_atom": 9.4, "centre_eV": -3.32, "lower_mark_eV": -4.9, "upper_mark_eV": -1.9}, "In 5s": {"electrons_per_atom": 1.0, "centre_eV": -6.68, "lower_mark_eV": -8.9, "upper_mark_eV": -2.1}, "In 5p": {"electrons_per_atom": 2.2, "centre_eV": -3.72, "lower_mark_eV": -7.3, "upper_mark_eV": -0.6}}, "states_at_the_fermi_level_per_eV_per_atom": 0.38, "mean_states_per_eV_per_atom_in_ranges_from_the_fermi_level": {"−1.5 to 0 eV": 0.38, "−0.3 to 0 eV": 0.39, "0 to 0.3 eV": 0.36, "0 to 1.5 eV": 0.35}, "shares_at_the_fermi_level_percent": {"In 5p": 39, "Pd 4d": 30, "Mn 3d": 10, "In 5s": 8, "the rest": 14}, "states_at_the_fermi_level_per_eV_per_atom_of_its_element": {"Mn 3d": 0.29, "Pd 4d": 0.23, "In 5s": 0.079, "In 5p": 0.39}}, "structure": {"cell": {"a": 4.554, "c": 6.495}, "sites": [["Mn", "1a", 0, 0, 0], ["Pd", "4i", 0, 0.5, 0.2458], ["In", "1b", 0, 0, 0.5], ["In", "1c", 0.5, 0.5, 0], ["In", "1d", 0.5, 0.5, 0.5]], "relaxed_in": "r²SCAN", "starting_structure": "a calculated one from the Alexandria database"}, "ground_state": {"method": "r²SCAN", "program": "our DFT code", "energy_above_hull_meV_per_atom": 7, "magnetic_order": "ferromagnetic", "kind_of_order_is_decided_in_this_method": false}, "notes_on_the_results": {"notes": ["Within 1.5 eV of the Fermi level the density of states, per eV and atom and averaged over about 0.1 eV, is highest (0.51) at −0.90 eV. Within 1.5 eV of the Fermi level it is lowest (0.19) at −1.40 eV.", "The remaining notes are on the crystal's structure and ground state.", "The magnetic order is undecided, since the states that were compared may fill their orbitals differently."]}, "run_times": {"this_property": ["Our DFT code, r²SCAN single point with density of states (8 atoms, 384 k-points, 2,250-point k-mesh for the density of states, spin-polarised): 36 s on 16 vCPUs (AMD EPYC)."]}}